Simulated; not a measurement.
{"formula": "Cd2BeO3", "space_group": "Cmc2_1", "property": "point defect", "of": {"defect": "interstitial H"}, "method": {"name": "HSE06 supercell at one k-point, with the atoms held where r²SCAN left them after a search in PBEsol, and corrected for its size", "program": "VASP 6.6.1, with our DFT code for the band gap and the permittivities, and pydefect 0.10.1 for the correction", "known_error": "Hydrogen's levels were 0.09 eV from measured ones on average in eight semiconductors."}, "notes": ["Charges from +1 to −1 were calculated, in a supercell of 72 atoms whose images lie 9.9 Å apart. There, at one mean-value k-point, away from Γ, VASP relaxed twelve defect structures with PBEsol, and then, with r²SCAN, the best at each charge that the defect held. A relaxation stops, often at its first step in the second functional, once it is predicted to gain under 4 meV more in the first or 8 meV in the second, and that gain is counted. One that runs out of steps may have up to 50 meV left. The size correction (after Kumagai and Oba) uses a static permittivity of 9.6 to 14.1 by axis.", "Only its likeliest places were calculated, so a lower one may have been missed. Only the nearest neighbours are listed, so longer bonds may be left out.", "A shallow level's depth isn't the hybrid's own, since the model takes its mass and permittivity from the study in r²SCAN.", "The remaining notes are on the crystal's structure and ground state.", "The gap of an oxide of Zn, Cd, In or tetravalent Sn in r²SCAN is often half the real one."], "caution": "Some of these results are doubtful; see the notes after them.", "structure": {"cell": {"a": 10.066, "b": 5.78, "c": 4.972}, "sites": [["Cd", "8b", 0.1554, 0.186, 0], ["Be", "4a", 0, 0.3484, 0.4795], ["O", "4a", 0, 0.4127, 0.1562], ["O", "8b", 0.1367, 0.1936, 0.5453]], "relaxed_in": "r²SCAN", "starting_structure": "a calculated one from the Alexandria database"}, "values": {"host_band_gap_eV": 2.15, "stable_charges": [1, 0], "transition_levels": [{"charges": "+1/0", "above_valence_band_eV": 2.12, "below_conduction_band_eV": 0.03, "kind": "shallow donor"}]}, "ground_state": {"method": "r²SCAN", "program": "our DFT code", "energy_above_hull_meV_per_atom": 82, "magnetic_order": "none"}, "notes_on_the_results": {"notes": ["VASP then ran HSE06 on two of the defect's structures and on the perfect cell, with the atoms held. Those are the states that were stable in r²SCAN or might become so, and the hybrid hasn't tested any other charge. The valence-band top is the perfect cell's highest level, moved by r²SCAN's step from its k-point to the true top, and the gap of 2.1 eV is HSE06's by our DFT code.", "As the Fermi level rises through the gap, the defect's charge goes from +1 to 0. (+1/0) is shallow: no deeper state of its electron was found, and a hydrogen-like model with a calculated band mass of 0.26 free-electron masses binds it by roughly 0.03 eV. No negative state was found to be stable in the gap.", "Counting from the valence-band top, the study from r²SCAN's energies, in the same gap, has (+1/0) shallow, about 0.03 eV from the conduction-band bottom by a hydrogen-like model.", "At a charge of +1, it has 1 O at 0.98 Å.", "In HSE06 some of the charge is in a band at a charge of 0, so that state is left out.", "These further numbers aren't settled. A state at a charge of 0 isn't counted, since some of the charge is in a band. If it is counted, then by HSE06's own states, at +1 and 0, (+1/0) lies 0.40 eV inside the conduction band. The energy of so spread an electron depends on the cell. At its one k-point, the perfect crystal's lowest empty level lies 0.78 eV above the conduction-band bottom, and the electron gains up to 0.15 eV by exchange with itself."]}, "run_times": {"this_property": ["Our DFT code, r²SCAN single point (12 atoms, 72 k-points): 12 s on 4 vCPUs (Intel Xeon Platinum 8259CL).", "Our DFT code, HSE06 single point with band energies (12 atoms, 150 k-points, bands at 3 k-points): 47 s on 16 vCPUs (AMD EPYC).", "Our DFT code, r²SCAN single point with band energies (12 atoms, 150 k-points, bands at 4 k-points): 7 s on 4 vCPUs (AMD EPYC 9R45).", "Our DFT code, r²SCAN DFPT Γ-point phonons, permittivity and Born charges with their ground state (12 atoms, 160 k-points, further k-points of its own for the field's response): 1.7 min on 16 vCPUs (AMD EPYC).", "pydefect, finite-size charge corrections, 13 runs: 2 to 5 s each on 4 vCPUs, summing to 42 s.", "Its runs, timed or not, include those on the perfect crystal, and the semilocal search for the defect's structures."]}}